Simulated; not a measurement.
{"step": "Si2H6* + I* → SiH3SiH2* + HI*", "face": "Mo₃Si(110)", "about": "Part of a network of reactions for the thermal atomic layer deposition of Mo3Si on itself. The slab was cut from the crystal at rev-vdW-DF2's lattice (a = 4.891 Å), and is 6.7 Å thick, with its lowest 44% of atoms held and Si outermost. In rev-vdW-DF2 it had the lowest surface energy of 15 endings of 5 low-index faces that aren't polar, each in its smallest cell, at chemical potentials midway between those of the film's equilibria with its two neighbouring solids. In rev-vdW-DF2's tests of this slab with Cl, CO and an adatom, a finer k-mesh than the energies' moved an energy of adsorption by up to 0.008 eV (0.5%), a wider cell (where the site was the same) by 0.005 eV (0.3%), and more held layers by 0.05 eV (3.1%), where the percentages are of those energies' mean size.", "method": "Plane-wave PAW DFT in our DFT code. rev-vdW-DF2 made the structures and vibrations, from starts that learned potentials proposed, and r²SCAN+rVV10, optB88-vdW and RPBE are single points on those structures. optB88-vdW is close kin to rev-vdW-DF2, so their agreement shows little, and RPBE has no dispersion, so it binds large fragments too weakly. A star marks what is adsorbed. Each fragment is alone in its cell on a clean face, where a film that grows is crowded and rough. Energies are electronic, with no zero-point energy unless they say so. The slab is Mo48Si24, with its lowest 32 atoms held, in a cell of 1.35 nm² by 25 Å, with a dipole correction. Its k-mesh is 2×2 shifted for structures and 3×3 shifted for energies, which are extrapolated from a Gaussian smearing of 0.2 eV. Each energy had a search for lower electronic states. rev-vdW-DF2's also tested for a magnet, and the other methods have spin only where it found one. Wavenumbers are with the slab held still, so by the reduced mass the stretch of a bond to one of its atoms is too low, by up to about half where that atom is much the lighter. Reactants and products are each at their lowest found, and apart, from runs that aren't among those timed here. For a metal complex that any cycle doses, a whole silane, H2, O2, O3 and N2O, that is only among the forms in which it lands from the gas. Atoms count as bonded within 1.22 times the sum of their covalent radii plus 0.1 Å, and hollows of different stacking aren't told apart.", "search": "The learned potential PET-MAD began 18 scans and 40 guesses with the bonds half made, and refined the lowest, which it also tried at 24 other places. Another learned potential climbed from 32 copies of the lowest tops. DFT tried 2 of the lowest paths, and a lower one may exist. Moves between sites and conformers are taken to be faster than the step. One calculator jumped between all these structures, which is the likely cause of any warning on its trajectory's energy.", "known_errors": ["Against 15 barriers of small molecules on Ru, Rh, Ir and NiAl, derived from measurements (three are those of functionals that match molecular beams, one of them RPBE), the mean absolute error was 0.41 eV (46% of the mean size) in rev-vdW-DF2, 0.50 (55%) in r²SCAN+rVV10, 0.35 (39%) in optB88-vdW and 0.16 (18%) in RPBE. On average rev-vdW-DF2 put the 7 from the gas 0.56 eV (77%) too low, the 5 splittings on the surface 0.29 eV (31%) too low and the 3 recombinations 0.28 eV (22%) too high. In rev-vdW-DF2, 29 differences between them of over 0.2 eV (0.87 on average) were 58% off, and 86% had the right sign. So rev-vdW-DF2 missed our pass mark (0.2 eV and 25%, with differences under 50% off and 85% right in sign). RPBE met it. Trends between faces are barely tested. No measured case had a halogen, a precursor or a large ligand, or was on Mo or a silicide.", "A random 162 steps were searched again on PET-MAD alone, about three times as hard and from another seed. In rev-vdW-DF2 its top was over 0.1 eV lower (about 14% of a typical barrier) in 24, and that much higher in 11. Only 10 of the lower ones were converged saddles that lead to the products, and those were at most 0.5 eV lower.", "As a test of the program alone, VASP made r²SCAN+rVV10 single points on the same structures for 1099 steps of smaller fragments without spin. Its barriers differed from our DFT code's by a mean 0.004 eV (0.6% of their mean size), and by at most 0.03."], "outcome": "The top is a saddle that was converged on DFT's forces, with a negative curvature along its mode. DFT relaxations from its two sides gave the structures before and after it. Those could stop at 0.05 eV/Å, so either may be a shelf and no true minimum.", "top_above_the_reactants_eV": {"r²SCAN+rVV10": 1.57, "optB88-vdW": 1.45, "RPBE": 1.55}, "rates": {"about": "By transition-state theory, at kT/h over the highest in free energy of the top and the two sides, with no tunnelling, diffusion or count of equivalent paths. Where two fragments meet, a constant is per site, and is to be multiplied by both coverages. The adsorbate's atoms vibrate harmonically on a rigid slab, with imaginary modes and those under 50 cm⁻¹ raised to that, which understates the entropy of what is loosely bound.", "°C": [200, 300, 400], "forward": {"rev-vdW-DF2_zero_point_change_to_the_top_eV": -0.07, "rev-vdW-DF2_prefactor_over_the_top_at_300_°C_per_s": "4.9e+13", "log10_rate_constant_per_s": {"rev-vdW-DF2": [-1.5, 1.2, 3.1], "r²SCAN+rVV10": [-2.4, 0.5, 2.6], "optB88-vdW": [-1.1, 1.6, 3.4], "RPBE": [-2.2, 0.7, 2.7], "range": [1.3, 1.1, 0.8], "range_without_RPBE": [1.3, 1.1, 0.8]}}, "backward": {"rev-vdW-DF2_zero_point_change_to_the_top_eV": -0.02, "rev-vdW-DF2_prefactor_over_the_top_at_300_°C_per_s": "3.9e+13", "log10_rate_constant_per_s": {"rev-vdW-DF2": [4.0, 5.7, 6.9], "r²SCAN+rVV10": [3.1, 5.0, 6.3], "optB88-vdW": [5.4, 6.9, 7.9], "RPBE": [3.5, 5.3, 6.6], "range": [2.3, 1.9, 1.6], "range_without_RPBE": [2.3, 1.9, 1.6]}}}, "in_rev-vdW-DF2": {"apart": {"Si2H6*": "Si to 2 Mo and 2 Si; H to 1 Mo; Si to 1 Mo and 1 Si; H to 1 Si", "I*": "I to 1 Mo and 1 Si", "HI*": "I to 1 Mo", "SiH3SiH2*": "Si to 2 Mo and 1 Si; H to 1 Mo (×2); Si to 2 Mo and 2 Si"}, "along_the_path": {"before": {"eV_against_the_top_on_the_structures_mesh": -0.89, "parting_Si1–H2_Å": 1.61, "forming_H2–I9_Å": 3.16, "bonded": "Si to 1 Mo and 1 Si; H to 1 Si; H to 1 Mo (×2); Si to 1 Mo; I to 1 Mo and 1 Si"}, "top": {"eV_against_the_top_on_the_structures_mesh": 0.0, "parting_Si1–H2_Å": 4.22, "forming_H2–I9_Å": 1.64, "bonded": "Si to 1 Mo and 1 Si; H to 1 Mo (×2); Si to 1 Mo; I to 1 Mo"}, "after": {"eV_against_the_top_on_the_structures_mesh": -0.13, "parting_Si1–H2_Å": 5.22, "forming_H2–I9_Å": 1.67, "bonded": "Si to 1 Mo and 1 Si; H to 1 Mo (×2); Si to 1 Mo; I to 1 Mo"}}, "at_the_top": {"bonds_to_the_slab_Å": {"Si1–Si(s)": [2.3], "Si1–Mo(s)": [2.73], "H4–Mo(s)": [1.9], "Si5–Mo(s)": [2.89], "H6–Mo(s)": [1.87], "I9–Mo(s)": [3.13]}, "own_bonds_Å": {"Si1–H3": 1.5, "Si1–H4": 1.62, "Si1–Si5": 2.32, "Si5–H6": 1.61, "Si5–H7": 1.51, "H2–I9": 1.64}, "bader_charge_e": -0.23, "bader_charges_e": {"Si1": 1.07, "H2": -0.05, "H3": -0.62, "H4": -0.59, "Si5": 1.73, "H6": -0.61, "H7": -0.64, "H8": -0.64, "I9": 0.11}, "work_function_eV": {"clean": 4.7, "with_it": 4.17}, "d_band_centre_of_the_bonded_atoms_when_clean_eV": -0.28, "largest_move_of_a_slab_atom_Å": 0.18, "wavenumbers_cm-1": "113i 26 50 53 87 113 129 169 295 309 350 415 435 464 553 627 641 675 903 1187 1326 1416 1590 2071 2077 2103 2137", "structure_Å": "Si1 0.00 0.00 1.86; H2 -3.55 1.72 3.36; H3 0.79 0.67 2.95; H4 1.14 -1.03 1.34; Si5 -1.80 -1.36 2.37; H6 -2.96 -1.34 1.26; H7 -2.71 -0.72 3.38; H8 -1.55 -2.76 2.84; I9 -2.71 2.80 2.45; Mo(s) 0.95 -0.89 -0.54; Si(s) -0.69 1.16 0.00; Mo(s) -2.27 -1.18 -0.47; Mo(s) -3.11 1.95 -0.53"}}, "run_times": ["a search for a fragment's poses with the learned potential PET-MAD (80 atoms): 496 s on 16 vCPUs (AMD EPYC).", "a search for a step's saddles with the learned potential PET-MAD (81 atoms): 1,402 s on 16 vCPUs (AMD EPYC).", "rev-vdW-DF2 search for a saddle and its ends in our DFT code, with the learned potential PET-MAD choosing the steps (81 atoms): 4,410 s on 16 vCPUs (AMD EPYC).", "rev-vdW-DF2 relaxation of a slab in our DFT code (72 atoms): 31 s on 16 vCPUs (AMD EPYC).", "rev-vdW-DF2 single point on a slab in our DFT code, with a search for lower electronic states, 3 runs (72 to 81 atoms): 15 to 417 s each on 16 vCPUs (AMD EPYC).", "r²SCAN+rVV10 single point on a slab in our DFT code, with a search for lower electronic states, 2 runs (72 to 81 atoms): 108 to 203 s each on 16 vCPUs (AMD EPYC).", "optB88-vdW single point on a slab in our DFT code, with a search for lower electronic states, 2 runs (72 to 81 atoms): 43 to 75 s each on 16 vCPUs (AMD EPYC).", "RPBE single point on a slab in our DFT code, with a search for lower electronic states, 2 runs (72 to 81 atoms): 35 to 60 s each on 16 vCPUs (AMD EPYC).", "searches for saddles and their ends with a learned potential, and not DFT (81 atoms): 18 s on one shared H100.", "rev-vdW-DF2 force constants of an adsorbate by finite differences in our DFT code, 2 runs (81 atoms): 533 to 560 s each on 16 vCPUs (AMD EPYC)."]}